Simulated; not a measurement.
{"formula": "LiTiS2", "space_group": "R-3m", "property": "plasma frequency and Fermi velocity", "method": {"name": "r²SCAN", "program": "The DFT code and BoltzTraP2 26.3.1", "known_error": "In our tests on 28 metals, its plasma frequencies missed the measured ones by 13% in the median and were mostly too high, most of all in the magnets Fe and FeSn, at 1.7 and 2.6 times the measured."}, "notes": ["BoltzTraP2 interpolated the bands from 484 irreducible k-points. The sums over the Fermi surface are at 300 K, without spin–orbit coupling. The plasma frequency is Drude's, unscreened. All electrons are taken to have one mean free path λ, which isn't calculated. Correlations that make electrons heavier are left out.", "These are the figures of the magnetic order that is given, and can change much with that order.", "The remaining notes are on the crystal's structure and ground state.", "A real form can lie above another if it is made at high pressure or temperature. DFT can also misrank two forms, as r²SCAN puts rutile above anatase, and hcp Co above bcc.", "Without a U, r²SCAN can turn an insulating sulfide or selenide with moments into a metal, as r²SCAN did GaV₄S₈ in our tests, though most such metals had no gap in HSE06 either.", "r²SCAN can give a metal moments that are too large, or that the real one lacks, and can choose the wrong order."], "caution": "Some of these results are doubtful; see the notes after them.", "structure": {"cell": {"a": 3.516, "c": 18.205}, "sites": [["Li", "3a", 0, 0, 0], ["Ti", "3b", 0, 0, 0.5], ["S", "6c", 0, 0, 0.2452]], "relaxed_in": "r²SCAN", "starting_structure": "a calculated one from the Materials Project"}, "values": {"plasma_frequency_eV": 1.79, "rms_fermi_velocity_1e5_m_per_s": 2.94, "resistivity_times_mean_free_path_1e-16_ohm_m2": 46.7, "lowest_plasma_frequency_eV": 0.1, "highest_plasma_frequency_eV": 2.19, "resistivity_times_mean_free_path_along_best_axis_1e-16_ohm_m2": 31.2, "resistivity_times_mean_free_path_along_worst_axis_1e-16_ohm_m2": null}, "ground_state": {"method": "r²SCAN", "program": "dft", "energy_above_hull_meV_per_atom": 7, "magnetic_order": "antiferromagnetic"}, "notes_on_the_results": {"notes": ["The plasma frequency is 2.19 eV in the ab plane and 0.10 along c, with a root mean square of 1.79. On their own k-mesh, these sums have 0.23 states per eV and atom at the Fermi level.", "The resistivity times λ is 31.2 × 10⁻¹⁶ Ω m² in the ab plane and 14000 along c, with a harmonic mean of 46.7. A product of over 999 isn't given as a value, since it is only rough, and the k-mesh's noise can make it far too low.", "A plasma frequency under 0.2 eV may be mostly the k-mesh's noise.", "The remaining notes are on the crystal's structure and ground state.", "The crystal lies 7 meV per atom above another structure of this formula, a measured one (COD 1529788) in space group P-3m1."]}, "run_times": {"this_property": ["r²SCAN single point with band energies, 5 runs (8 atoms, 2,400 k-points, spin-polarised): from 12 s (bands at 72 k-points) to 22 s (bands at 320 k-points) on 16 vCPUs (AMD EPYC), summing to 92 s.", "BoltzTraP2, band interpolation and Boltzmann transport, 3 runs (8 atoms, 6 bands): from 4 s (72 irreducible k-points) to 5 s (484 irreducible k-points) on 4 vCPUs (Intel Xeon), summing to 14 s.", "Together these used 25 vCPU-minutes."]}}